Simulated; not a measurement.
{"film": "amorphous Ga–Zn oxide (Ga:Zn = 1:5)", "defect": "one F in place of an O", "series": "F atoms in place of O in amorphous Ga–Zn oxide (Ga:Zn = 1:5), from site to site", "method": "Plane-wave PAW DFT in our DFT code, at the one k-point (¼, ¼, ¼) and at the film's own fixed lattice. r²SCAN found the structures, with the middle of a smooth cutoff at 330 eV in the searches and then at 540 eV. HSE06, DD-PBE0 and HISS are single points at those structures, at 510 eV. DD-PBE0 has 1/ε∞ = 0.288 of exact exchange, by the film's calculated ε∞, and HISS is a double range-separated hybrid. An even number of electrons was relaxed without spin, and then tested for a lower magnetic state in r²SCAN, but not in the hybrids. \"HSE06, relaxed\" is no single point, but has each structure converged again in HSE06. At each charge DFT relaxed starting structures about the site. Where a first round of those gave a form of the wanted sort, with an even number of electrons, a learned potential proposed more. The lowest form of that sort was taken, which needn't be the lowest in the cell. Where hops were searched, it then settled, step by step, into any lower minimum that it reaches with its charge kept, either over less than 0.2 eV or, if that minimum is no hop away, by a way no higher than its lowest hop. The film wasn't annealed about it. At +1 it's the ion F⁻ at the chosen O's site, or within 2.5 Å of it. At −1, r²SCAN searched for a form that traps two further electrons on metals, of which one lies within 4.2 Å of that site or of the ion. Where there is none, or the level (+1/−1) lies over the conduction edge, it's a shallow donor as far as this search shows, and any such trap is at most metastable. Its starts had the ion at or beside its site, so that form and level are for an ion that has had no time to diffuse away. Parting into a neutral vacancy and a distant ion is often lower, and is estimated apart, where both were calculated. That adds the vacancy's formation energy to that of the added ion that is its cell's lowest in r²SCAN, with no interaction or barrier. Charge 0 wasn't searched, since all three traps of one electron that we tested gave it to the band in a larger cell. A formation energy has the Fermi level at the same method's conduction edge, counts F from ½F₂ and O from ½O₂ at rest, and has Kumagai and Oba's correction for a charge's images. A level (q/q′) is the Fermi level at which those charges' lowest forms tie. Unless they say otherwise, levels are counted from the same method's conduction edge in the perfect cell, with its atoms at rest, so a positive one is in the band. The valence edge is that cell's highest filled level, and a level under it means that the holes would rather be in the band. Two charges' forms may lie at different places, and what is calculated from both then includes the energy of that move. The edges are from a 2×2×2 mesh through Γ. Electrons that spread over more than a quarter of the atoms are the band's, and give no value. Atoms' charges and spins, lengths and harmonic wavenumbers are r²SCAN's, the last with all but the defect's own atoms held. A free energy adds the ideal gases, those atoms' modes and an O₂'s spin states, less the chosen O's three modes for each O of the film that those atoms include or replace, and no other change in the film's vibrations or edges. To see whether the glass itself had relaxed, each of r²SCAN's forms was undone and relaxed, which can miss a gain. A form one hop away wasn't, and may include one. It's the end of a hop that was recorded, and others may end lower. In, Ga and Zn count as bonded to O, F or N within 2.65, 2.35 and 2.5 Å, and to Cl within 0.35 more. Two anions are bonded within 2.1 Å, or 2.3 with Cl. A metal's count of O leaves out an added O₂. Its bond to O is broken or made if it passes that length by 0.15 Å on both sides. Coordinates are in Å from the middle of the defect's anions, or from the O that has most of a lone hole, as are a form's distances to the chosen site and to other forms. The film's change leaves out any atom that is added or taken out, with its bonds.", "film's_making": "The film is modelled by 7 cubic, periodic and stoichiometric cells of 150 atoms, with no surface and no hydrogen of their own. A learned potential cooled each from a melt, at 30 K/ps from 1,900 to 700 K, at no pressure. Most compositions were cooled more slowly, but those like this one then tend to crystallise. 1 more of this film's cells was dropped for beginning to crystallise. r²SCAN relaxed the cells to zero pressure, though a cube keeps a shear stress of about 1 GPa, and aged them: it put a vacancy (neutral, and +2) or a proton at each O, or a hydride beside each metal atom, relaxed, undid that and relaxed again, and kept any form that was over 0.04 eV lower with no O–O or metal–metal bond. A wider search can still find lower ones. A sputtered or ALD film isn't made so, and its structure may differ.", "known_errors": "At 30 sites of ten such defects in three compositions, r²SCAN's search was repeated with up to twice the starts and other random shakes. Of their 55 forms, 51 kept their energy within 0.05 eV. The other four differed by 0.3 to 0.5 eV (20 to 35% of r²SCAN's mean gap), two each way, so a search can miss a lower form. The two that fell were among the five traps beside F or Cl, so the level (+1/−1) may well be too high, there by 0.15 eV. In cells four times as large, relaxed again in r²SCAN at the lower cutoff and with no new search, 55 formation energies moved by 0.13 eV, and 39 levels by 0.12 (root mean squares; both about 9% of that gap). Those of charged added O, of two holes and of two trapped electrons moved by up to 0.5. At the same structures, 16 r²SCAN levels differed in VASP by 0.04 eV, and 47 formation energies by 0.08 (root mean squares; 3 and 6% of that gap). From each method's conduction edge, 27 two-electron levels of added O, and of N, F or Cl in an O's place, lay on average 0.60 eV higher in r²SCAN than in the RPA with G₀W₀'s edge, and 0.42 higher in HSE06 (20 and 14% of G₀W₀'s gap). DD-PBE0's and HISS's differed from the RPA's by 2 and 4% of it (root mean squares).", "lab_check": "No energy or level of this defect in an amorphous film was compared with a measurement, so those and their trends with composition are unchecked. In crystals, the enthalpies of making ZnF₂ and GaF₃ from their metals' oxides and F₂, with O₂ given off, were compared with measured ones, at 298 K and with r²SCAN's harmonic modes. HSE06's were 2.5% off (0.05 eV for each F; a root mean square), within our bar of 0.2 eV, r²SCAN's and DD-PBE0's 3%, and HISS's 6%. In crystalline In₂O₃ and ZnO, r²SCAN's search found no form that traps further electrons. That agrees with measured films of In₂O₃ and (Mg,Zn)O, in which F is a shallow donor, though most of their F gives no carrier. HSE06's gap of amorphous InGaZnO₄ is 21% under measured ones, and DD-PBE0's and HISS's are 8 to 9% over.", "cell": {"atoms": "Ga12 Zn60 O78", "side_Å": 12.24, "film's_density_g/cm³": 5.27}, "site": "cell 6, site 100 (GaZn3), an O that was chosen at random, apart from its cell's others", "that_O_in_the_perfect_film": {"its_metals_(and_how_many_O_each_has)": "Ga at 1.82 Å (4 O), Zn at 1.94 Å (4 O), Zn at 2.07 Å (5 O), Zn at 2.11 Å (4 O)", "Bader_charge_e": -1.3, "electron's_potential_energy_over_the_mean_at_O_eV": -0.0, "atoms_within_3.5_Å_of_it_xyz": "O 0.00 0.00 0.00; Ga -1.73 -0.43 -0.40; Zn 0.03 1.48 1.25; Zn 1.24 -1.43 0.85; Zn 1.09 -0.50 -1.73; O 2.51 -0.58 -0.39; O -1.74 -1.65 -1.73; O -2.63 1.14 -0.76; O -0.04 -2.86 0.97; O 1.87 1.49 1.85; O -2.64 -1.04 1.08; O 0.19 -0.11 -3.34; O -0.54 3.26 0.58; O -1.33 1.57 2.81; Zn 3.33 0.73 0.80"}, "cell's_gap_eV": {"r²SCAN": 1.38, "HSE06": 2.57, "DD-PBE0": 3.63, "HISS": 3.46, "HSE06, relaxed": 2.59}, "calculated_static_permittivity_in_the_correction": 11.1, "charges": [{"charge": "+1", "starting_structures": "26, of which 1 went to another place or bonding", "it_is": "a fluoride ion", "its_anions": [{"atom": "F", "its_metals_(and_how_many_O_each_has)": "Ga at 1.88 Å (3 O), Zn at 2.03 Å (3 O), Zn at 2.35 Å (4 O)", "Bader_charge_e": -0.8}], "from_the_chosen_site_Å": 0.23, "film's_change": {"furthest_move": "Zn by 0.31 Å"}, "atoms_within_3.5_Å_xyz": "F 0.00 0.00 0.00; Ga -1.70 -0.57 -0.56; Zn 0.14 1.53 1.33; Zn 1.52 -1.65 0.71; Zn 1.32 -0.75 -2.15; O 2.48 -0.68 -0.62; O -2.50 1.01 -0.91; O 1.97 1.27 1.71; O -1.37 -1.78 -1.85; O -2.50 -1.18 0.95; O 0.12 -2.93 0.87; O -0.44 3.18 0.46; O -1.27 1.47 2.71; Zn -1.36 2.92 -1.36", "its_own_atoms'_wavenumbers_cm⁻¹": [464, 291, 142], "formation_energy_eV": {"r²SCAN": -0.84, "HSE06": -0.56, "DD-PBE0": -0.13, "HISS": -0.23, "HSE06, relaxed": -0.55}, "of_which_the_images'_correction_in_r²SCAN_eV": 0.15, "to_add_for_a_free_energy_eV": {"against": "1 bar of F₂ and 0.2 bar of O₂", "100 °C": -0.07, "250 °C": -0.1, "400 °C": -0.13}}, {"charge": "−1", "starting_structures": "49, of which 27 shared their charge with a band, or had no bond to hold it", "it_is": "a fluoride ion, with two electrons trapped near it", "its_anions": [{"atom": "F", "its_metals_(and_how_many_O_each_has)": "Zn at 2.06 Å (3 O), Zn at 2.15 Å (4 O), Zn at 2.33 Å (4 O)", "Bader_charge_e": -0.81}], "trapped_electrons": {"of_the_highest_filled_level": "Ga with 3 O has 11% (and gains 0.61 e), Zn with 3 O has 11% (and gains 0.35 e), Zn with 3 O has 10% (and gains 0.32 e)", "closest_of_those_metals": "Ga–Zn at 2.57 Å, against 2.94 in the perfect film"}, "from_the_chosen_site_Å": 2.68, "film's_change": {"furthest_move": "O by 2.97 Å", "move_over_0.5_Å": "1 O and 2 Zn", "bonds_broken": "7 Zn–O", "bonds_made": "3 Zn–O"}, "atoms_within_3.5_Å_xyz": "F 0.00 0.00 0.00; Zn -1.01 -0.11 1.80; Zn -0.42 -2.08 -0.34; Zn -0.20 1.97 -1.22; O 0.60 2.68 0.49; O -2.02 1.20 -1.55; O -1.62 -1.87 1.36; O 0.96 -2.44 1.09; Zn 2.27 1.71 -0.05; O 1.69 1.36 -1.89; O -1.47 -1.79 -1.90; Zn 1.82 -1.06 2.14; O 2.90 0.23 1.11; Ga -1.61 -0.16 -2.68; Zn 1.77 -0.58 -2.53; O 0.37 -0.19 3.13; O -2.08 1.52 1.89; Zn -3.03 1.54 0.12", "its_own_atoms'_wavenumbers_cm⁻¹": [300, 242, 198], "trapped_electrons'_Kohn–Sham_level_from_the_conduction_edge_eV": {"r²SCAN": -0.76, "HSE06": -1.59, "DD-PBE0": -2.57, "HISS": -2.22, "HSE06, relaxed": -1.53}, "formation_energy_eV": {"r²SCAN": 0.71, "HSE06": 0.53, "DD-PBE0": 0.12, "HISS": 0.33, "HSE06, relaxed": 0.52}, "of_which_the_images'_correction_in_r²SCAN_eV": 0.07, "to_add_for_a_free_energy_eV": {"against": "1 bar of F₂ and 0.2 bar of O₂", "100 °C": -0.08}}], "between_the_charges'_forms_in_r²SCAN_Å": {"+1 and −1": 2.8}, "levels_from_the_conduction_edge_eV": {"(+1/−1)": {"r²SCAN": 0.78, "HSE06": 0.55, "DD-PBE0": 0.12, "HISS": 0.28, "HSE06, relaxed": 0.54}}, "stablest_of_these_charges_at_the_conduction_edge,_before_any_hop": {"r²SCAN": "+1", "HSE06": "+1", "DD-PBE0": "+1", "HISS": "+1", "HSE06, relaxed": "+1"}, "those_methods_agree_on_it": true, "formation_energy_of_this_site's_bare_vacancy,_before_any_settling_elsewhere,_by_charge_eV": {"+2": {"r²SCAN": 3.67, "HSE06": 4.12, "DD-PBE0": 5.08, "HISS": 5.2, "HSE06, relaxed": 4.13}, "0": {"r²SCAN": 3.42, "HSE06": 3.25, "DD-PBE0": 3.34, "HISS": 3.71, "HSE06, relaxed": 3.24}}, "energy_of_filling_it_from_½F₂,_with_electrons_at_the_conduction_edge_eV": {"from charge 0 to +1": {"r²SCAN": -4.26, "HSE06": -3.8, "DD-PBE0": -3.47, "HISS": -3.93, "HSE06, relaxed": -3.79}, "from charge +2 to +1": {"r²SCAN": -4.51, "HSE06": -4.68, "DD-PBE0": -5.21, "HISS": -5.42, "HSE06, relaxed": -4.68}}, "if_it_parts_into_that_vacancy_and_a_distant_ion": {"added_ions_compared_in_this_cell": 2, "formation_energy_of_the_lowest_at_−1_eV": {"r²SCAN": -3.19, "HSE06": -3.19, "DD-PBE0": -3.7, "HISS": -3.81, "HSE06, relaxed": -3.2}, "its_sum_with_the_neutral_vacancy's_eV": {"r²SCAN": 0.23, "HSE06": 0.06, "DD-PBE0": -0.36, "HISS": -0.11, "HSE06, relaxed": 0.04}, "that_sum_over_the_searched_form_at_−1_eV": {"r²SCAN": -0.48, "HSE06": -0.48, "DD-PBE0": -0.47, "HISS": -0.44, "HSE06, relaxed": -0.48}, "level_(+1/−1)_with_that_sum,_from_the_conduction_edge_eV": {"r²SCAN": 0.54, "HSE06": 0.31, "DD-PBE0": -0.11, "HISS": 0.06, "HSE06, relaxed": 0.3}}, "repeats": [{"method": "Exact exchange with RPA correlation in our DFT code, on r²SCAN's orbitals, with a screening cutoff of 200 eV and at the same k-point and structures. The program warns of so coarse a mesh, but in one InGaZnO₄ cell a 2×2×2 one moved a level and two barriers of vacancies or H by under 0.01 eV (about 1% of a barrier). The gap and the edge are G₀W₀'s, on r²SCAN, with a 2×2×2 mesh and a screening cutoff of 100 eV, and the images' correction is r²SCAN's.", "cell's_gap_eV": 3.06, "level_(+1/−1)_from_the_conduction_edge_eV": 0.25}], "notes": ["At charge −1 the ion lies 2.7 Å from its site, so that form may be better seen as an added ion near a neutral vacancy.", "In r²SCAN, HSE06, DD-PBE0, HISS and relaxed HSE06 it's a shallow donor here, unless the ion can leave its site behind, and this form at −1 is at most metastable."], "note_on_the_runs": "A run of rough relaxations has up to four, with the time of all and the steps of the longest.", "run_times": ["rough r²SCAN relaxations of a search, in our DFT code, 32 runs (150 atoms): 62 to 1,318 s each on 4 vCPUs (AMD EPYC, Intel Xeon).", "relaxations with a learned potential, and not DFT (150 atoms): 6 s on one shared H100.", "r²SCAN relaxation and single point, in our DFT code, 3 runs (150 atoms): 191 to 641 s each on 8 vCPUs (AMD EPYC, Intel Xeon).", "single points in HSE06, DD-PBE0, HISS, with the search for lower states, in our DFT code, 3 runs (150 atoms): 38 to 67 s each on one H100.", "HSE06 relaxation and single point, in our DFT code, 3 runs (150 atoms): 18 to 29 s each on one H100.", "r²SCAN force constants by finite differences, in our DFT code, 3 runs (150 atoms): 183 to 199 s each on 8 vCPUs (AMD EPYC).", "the molecule F₂ in each method, with its modes, in our DFT code (2 atoms): 238 s on 8 vCPUs (AMD EPYC 9755).", "the molecule O₂ in each method, in our DFT code (2 atoms): 270 s on 8 vCPUs (AMD EPYC).", "single point with r²SCAN, then GW, in our DFT code (150 atoms): 33 s on one H100.", "single point with r²SCAN, then the RPA, in our DFT code, 2 runs (150 atoms): 70 to 73 s each on one H100.", "single points in r²SCAN, HSE06, DD-PBE0, HISS, with the search for lower states, in our DFT code (150 atoms): 99 s on one H100.", "single points in HSE06, with the search for lower states, in our DFT code (150 atoms): 33 s on one H100."]}